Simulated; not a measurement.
{"fragment": "N(CH3)2", "formula": "C2H6N", "face": "PtSi(011)", "about": "Part of a network of reactions for the thermal atomic layer deposition of PtSi on itself. The slab was cut from the crystal at rev-vdW-DF2's lattice (a = 5.657, b = 3.626, c = 5.967 Å), and is 8.2 Å thick, with its lowest 50% of atoms held and Si outermost. In rev-vdW-DF2 it had the lowest surface energy of 37 endings of 9 low-index faces that aren't polar, each in its smallest cell, at chemical potentials midway between those of the film's equilibria with its two neighbouring solids. In rev-vdW-DF2's tests of this slab with Cl, CO and an adatom, a finer k-mesh than the energies' moved an energy of adsorption by up to 0.02 eV (1.4%), and more held layers by 0.11 eV (9.7%), where the percentages are of those energies' mean size.", "method": "Plane-wave PAW DFT. rev-vdW-DF2 made the structures and vibrations, from starts that learned potentials proposed, and r²SCAN+rVV10, optB88-vdW and RPBE are single points on those structures. optB88-vdW is close kin to rev-vdW-DF2, so their agreement shows little, and RPBE has no dispersion, so it binds large fragments too weakly. A star marks what is adsorbed. Each fragment is alone in its cell on a clean face, where a film that grows is crowded and rough. Energies are electronic, with no zero-point energy unless they say so. The slab is Pt48Si48, with its lowest 48 atoms held, in a cell of 1.58 nm² by 25 Å, with a dipole correction. Its k-mesh is 2×2 shifted for structures and 2×2 shifted for energies, which are extrapolated from a Gaussian smearing of 0.2 eV. Each energy had a search for lower electronic states. rev-vdW-DF2's also tested for a magnet, and the other methods have spin only where it found one. Free molecules and solids were relaxed in rev-vdW-DF2 too, in cells and meshes of their own, and each method has one cutoff for them and the slab. Atoms count as bonded within 1.22 times the sum of their covalent radii plus 0.1 Å, and hollows of different stacking aren't told apart. Wavenumbers are with the slab held still, so by the reduced mass the stretch of a bond to one of its atoms is too low, by up to about half where that atom is much the lighter.", "search": "The learned potential PET-MAD relaxed 112 starts, which were made by docking it at random sites. It then tried 64 changes to the lowest. Another learned potential relaxed 144 more starts. DFT relaxed 5 of the proposed structures.", "known_errors": ["Against 9 binding energies of H, O and small molecules on Ru, Rh and Ir, derived from measurements, the mean absolute error was 0.33 eV (29% of the mean size) in rev-vdW-DF2, 0.49 (43%) in r²SCAN+rVV10, 0.33 (29%) in optB88-vdW and 0.29 (25%) in RPBE. In rev-vdW-DF2, all of them were too strong. RPBE's error is mostly that of NH₃ and two alkanes, which it binds too weakly or not at all. In rev-vdW-DF2, 7 differences between them of over 0.2 eV (0.61 on average) were 25% off, and 100% had the right sign. So rev-vdW-DF2 missed our pass mark (0.2 eV and 25%, with differences under 50% off and 85% right in sign). Trends between faces are barely tested. No measured case had a halogen, a precursor or a large ligand, or was on Mo or a compound.", "A random 75 early fragments were searched again, about three times as hard and from another seed. In rev-vdW-DF2 that found a state over 0.1 eV lower (3% of a mean formation energy) in 6 of them, by at most 0.8 eV. The larger ones among them had had about 50 to 65 starts on PET-MAD, where later ones have 112."], "first_starts_that_became_something_else_on_PET-MAD": {"CH3NCH2* + H*": 11}, "formation_energy_eV": {"reaction": "2 CH4(g) + NH3(g) → N(CH3)2* + 2.5 H2(g)", "rev-vdW-DF2": 0.48, "r²SCAN+rVV10": 0.5, "optB88-vdW": 0.4, "RPBE": 1.41, "range": "1.01 eV, 145% of their mean size (0.10 eV without RPBE)", "signs": "agree"}, "in_rev-vdW-DF2": {"bonded": "N to 1 Si", "bonds_to_the_slab_Å": {"N5–Si(s)": [1.72]}, "own_bonds_Å": {"C1–H2": 1.11, "C1–H3": 1.1, "C1–H4": 1.1, "C1–N5": 1.46, "N5–C6": 1.46, "C6–H7": 1.1, "C6–H8": 1.1, "C6–H9": 1.1}, "bader_charge_e": -0.68, "bader_charges_e": {"C1": 0.34, "H2": 0.01, "H3": 0.03, "H4": 0.01, "N5": -1.44, "C6": 0.34, "H7": 0.02, "H8": 0.01, "H9": 0.01}, "work_function_eV": {"clean": 5.07, "with_it": 4.68}, "largest_move_of_a_slab_atom_Å": 0.07, "poses_and_their_eV_above_it_on_the_structures_mesh": [["N to 1 Si", 0.0], ["N to 1 Si", 0.05]], "structure_Å": "C1 0.00 0.00 2.32; H2 0.73 0.38 3.05; H3 -0.20 0.79 1.59; H4 -0.94 -0.23 2.86; N5 0.51 -1.19 1.66; C6 0.75 -2.31 2.57; H7 1.18 -3.16 2.03; H8 1.46 -2.01 3.36; H9 -0.19 -2.63 3.06; Si(s) 0.79 -1.32 -0.03"}, "run_times": ["a search for a fragment's poses with the learned potential PET-MAD (105 atoms): 561 s on 16 vCPUs (AMD EPYC).", "relaxations with a learned potential, and not DFT (105 atoms): 13 s on one shared H100.", "rev-vdW-DF2 relaxation of a slab, 6 runs (96 to 105 atoms): 43 to 468 s each on 16 vCPUs (AMD EPYC, Intel Xeon).", "rev-vdW-DF2 single point on a slab, with a search for lower electronic states, 3 runs (96 to 105 atoms): 25 to 1,002 s each on 16 vCPUs (AMD EPYC, Intel Xeon).", "r²SCAN+rVV10 single point on a slab, with a search for lower electronic states, 2 runs (96 to 105 atoms): 137 to 165 s each on 16 vCPUs (AMD EPYC).", "optB88-vdW single point on a slab, with a search for lower electronic states, 2 runs (96 to 105 atoms): 42 to 53 s each on 16 vCPUs (AMD EPYC).", "RPBE single point on a slab, with a search for lower electronic states, 2 runs (96 to 105 atoms): 25 to 34 s each on 16 vCPUs (AMD EPYC).", "rev-vdW-DF2 force constants of an adsorbate by finite differences in the DFT code, 2 runs (105 atoms): 680 to 980 s each on 16 vCPUs (AMD EPYC, Intel Xeon)."]}